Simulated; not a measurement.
{"film": "amorphous In–Ga–Zn oxide (In:Ga:Zn = 4:1:1)", "defect": "one F in place of an O", "series": "F atoms in place of O in amorphous In–Ga–Zn oxide (In:Ga:Zn = 4:1:1), from site to site", "method": "Plane-wave PAW DFT in our DFT code, at the one k-point (¼, ¼, ¼) and at the film's own fixed lattice. r²SCAN found the structures, with the middle of a smooth cutoff at 330 eV in the searches and then at 540 eV. HSE06, DD-PBE0 and HISS are single points at those structures, at 510 eV. DD-PBE0 has 1/ε∞ = 0.257 of exact exchange, by the film's calculated ε∞, and HISS is a double range-separated hybrid. An even number of electrons was relaxed without spin, and then tested for a lower magnetic state in r²SCAN, but not in the hybrids. \"HSE06, relaxed\" is no single point, but has each structure converged again in HSE06. At each charge DFT relaxed starting structures about the site. Where a first round of those gave a form of the wanted sort, with an even number of electrons, a learned potential proposed more. The lowest form of that sort was taken, which needn't be the lowest in the cell. Where hops were searched, it then settled, step by step, into any lower minimum that it reaches with its charge kept, either over less than 0.2 eV or, if that minimum is no hop away, by a way no higher than its lowest hop. The film wasn't annealed about it. At +1 it's the ion F⁻ at the chosen O's site, or within 2.5 Å of it. At −1, r²SCAN searched for a form that traps two further electrons on metals, of which one lies within 4.2 Å of that site or of the ion. Where there is none, or the level (+1/−1) lies over the conduction edge, it's a shallow donor as far as this search shows, and any such trap is at most metastable. Its starts had the ion at or beside its site, so that form and level are for an ion that has had no time to diffuse away. Parting into a neutral vacancy and a distant ion is often lower, and is estimated apart, where both were calculated. That adds the vacancy's formation energy to that of the added ion that is its cell's lowest in r²SCAN, with no interaction or barrier. Charge 0 wasn't searched, since all three traps of one electron that we tested gave it to the band in a larger cell. A formation energy has the Fermi level at the same method's conduction edge, counts F from ½F₂ and O from ½O₂ at rest, and has Kumagai and Oba's correction for a charge's images. A level (q/q′) is the Fermi level at which those charges' lowest forms tie. Unless they say otherwise, levels are counted from the same method's conduction edge in the perfect cell, with its atoms at rest, so a positive one is in the band. The valence edge is that cell's highest filled level, and a level under it means that the holes would rather be in the band. Two charges' forms may lie at different places, and what is calculated from both then includes the energy of that move. The edges are from a 2×2×2 mesh through Γ. Electrons that spread over more than a quarter of the atoms are the band's, and give no value. Atoms' charges and spins, lengths and harmonic wavenumbers are r²SCAN's, the last with all but the defect's own atoms held. A free energy adds the ideal gases, those atoms' modes and an O₂'s spin states, less the chosen O's three modes for each O of the film that those atoms include or replace, and no other change in the film's vibrations or edges. To see whether the glass itself had relaxed, each of r²SCAN's forms was undone and relaxed, which can miss a gain. A form one hop away wasn't, and may include one. It's the end of a hop that was recorded, and others may end lower. In, Ga and Zn count as bonded to O, F or N within 2.65, 2.35 and 2.5 Å, and to Cl within 0.35 more. Two anions are bonded within 2.1 Å, or 2.3 with Cl. A metal's count of O leaves out an added O₂. Its bond to O is broken or made if it passes that length by 0.15 Å on both sides. Coordinates are in Å from the middle of the defect's anions, or from the O that has most of a lone hole, as are a form's distances to the chosen site and to other forms. The film's change leaves out any atom that is added or taken out, with its bonds.", "film's_making": "The film is modelled by 7 cubic, periodic and stoichiometric cells of 174 atoms, with no surface and no hydrogen of their own. A learned potential cooled each from a melt, at 10 K/ps from 1,900 to 700 K, at no pressure. 1 more of this film's cells was dropped for beginning to crystallise. r²SCAN relaxed the cells to zero pressure, though a cube keeps a shear stress of about 1 GPa, and aged them: it put a vacancy (neutral, and +2) or a proton at each O, or a hydride beside each metal atom, relaxed, undid that and relaxed again, and kept any form that was over 0.04 eV lower with no O–O or metal–metal bond. A wider search can still find lower ones. A sputtered or ALD film isn't made so, and its structure may differ.", "known_errors": "At 30 sites of ten such defects in three compositions, r²SCAN's search was repeated with up to twice the starts and other random shakes. Of their 55 forms, 51 kept their energy within 0.05 eV. The other four differed by 0.3 to 0.5 eV (20 to 35% of r²SCAN's mean gap), two each way, so a search can miss a lower form. The two that fell were among the five traps beside F or Cl, so the level (+1/−1) may well be too high, there by 0.15 eV. In cells four times as large, relaxed again in r²SCAN at the lower cutoff and with no new search, 55 formation energies moved by 0.13 eV, and 39 levels by 0.12 (root mean squares; both about 9% of that gap). Those of charged added O, of two holes and of two trapped electrons moved by up to 0.5. At the same structures, 16 r²SCAN levels differed in VASP by 0.04 eV, and 47 formation energies by 0.08 (root mean squares; 3 and 6% of that gap). From each method's conduction edge, 27 two-electron levels of added O, and of N, F or Cl in an O's place, lay on average 0.60 eV higher in r²SCAN than in the RPA with G₀W₀'s edge, and 0.42 higher in HSE06 (20 and 14% of G₀W₀'s gap). DD-PBE0's and HISS's differed from the RPA's by 2 and 4% of it (root mean squares).", "lab_check": "No energy or level of this defect in an amorphous film was compared with a measurement, so those and their trends with composition are unchecked. In crystals, the enthalpies of making ZnF₂ and GaF₃ from their metals' oxides and F₂, with O₂ given off, were compared with measured ones, at 298 K and with r²SCAN's harmonic modes. HSE06's were 2.5% off (0.05 eV for each F; a root mean square), within our bar of 0.2 eV, r²SCAN's and DD-PBE0's 3%, and HISS's 6%. In crystalline In₂O₃ and ZnO, r²SCAN's search found no form that traps further electrons. That agrees with measured films of In₂O₃ and (Mg,Zn)O, in which F is a shallow donor, though most of their F gives no carrier. HSE06's gap of amorphous InGaZnO₄ is 21% under measured ones, and DD-PBE0's and HISS's are 8 to 9% over.", "cell": {"atoms": "In48 Ga12 Zn12 O102", "side_Å": 13.16, "film's_density_g/cm³": 6.37}, "site": "cell 1, site 140 (InGa2), an O that was chosen at random, apart from its cell's others", "that_O_in_the_perfect_film": {"its_metals_(and_how_many_O_each_has)": "Ga at 1.85 Å (4 O), Ga at 1.87 Å (5 O), In at 2.13 Å (6 O)", "Bader_charge_e": -1.32, "electron's_potential_energy_over_the_mean_at_O_eV": -0.22, "atoms_within_3.5_Å_of_it_xyz": "O 0.00 0.00 0.00; Ga -0.61 -0.97 -1.46; Ga -0.42 1.77 0.40; In 1.91 -0.24 0.91; O 1.71 1.93 0.96; O -2.44 -0.74 -1.26; O 0.79 -0.51 2.70; O -0.41 -2.74 -1.04; O 0.07 2.78 -1.08; O 0.05 -0.27 -3.05; O -0.87 2.21 2.19; O -2.34 2.25 -0.12; O 2.43 -2.41 0.63; O -1.96 -2.43 1.57"}, "cell's_gap_eV": {"r²SCAN": 1.07, "HSE06": 2.11, "DD-PBE0": 2.86, "HISS": 2.98, "HSE06, relaxed": 2.19}, "calculated_static_permittivity_in_the_correction": 14.0, "charges": [{"charge": "+1", "starting_structures": "23", "it_is": "a fluoride ion", "its_anions": [{"atom": "F", "its_metals_(and_how_many_O_each_has)": "Ga at 1.97 Å (4 O), Ga at 2.21 Å (4 O), In at 2.30 Å (5 O)", "Bader_charge_e": -0.8}], "from_the_chosen_site_Å": 0.19, "film's_change": {"furthest_move": "Ga by 0.48 Å"}, "atoms_within_3.5_Å_xyz": "F 0.00 0.00 0.00; Ga -0.35 1.83 0.63; Ga -0.75 -1.23 -1.67; In 1.97 -0.34 1.13; O 1.66 1.80 1.11; O -2.41 -0.79 -1.05; O 0.59 -0.50 2.70; O 0.12 2.75 -0.91; O -0.37 -2.80 -0.84; O 0.09 -0.28 -2.96; O -2.28 2.20 0.08; O -0.85 2.18 2.40", "its_own_atoms'_wavenumbers_cm⁻¹": [351, 286, 184], "formation_energy_eV": {"r²SCAN": -1.06, "HSE06": -0.83, "DD-PBE0": -0.5, "HISS": -0.4, "HSE06, relaxed": -0.77}, "of_which_the_images'_correction_in_r²SCAN_eV": 0.1, "to_add_for_a_free_energy_eV": {"against": "1 bar of F₂ and 0.2 bar of O₂", "100 °C": -0.07}}, {"charge": "−1", "starting_structures": "43, of which 33 shared their charge with a band, or had no bond to hold it", "it_is": "a fluoride ion, with two electrons trapped near it", "its_anions": [{"atom": "F", "its_metals_(and_how_many_O_each_has)": "Ga at 2.01 Å (2 O), In at 2.15 Å (5 O), Ga at 2.25 Å (4 O)", "Bader_charge_e": -0.8}], "trapped_electrons": {"of_the_highest_filled_level": "Ga with 2 O has 23% (and gains 0.74 e), In with 5 O has 9% (and gains 0.23 e)", "closest_of_those_metals": "Ga–In at 2.67 Å, against 5.17 in the perfect film"}, "from_the_chosen_site_Å": 0.87, "film's_change": {"furthest_move": "Ga by 2.77 Å", "move_over_0.5_Å": "2 Ga, 1 Zn and 2 O", "bonds_broken": "2 In–O, 2 Ga–O and 3 Zn–O", "bonds_made": "1 In–O, 2 Ga–O and 1 Zn–O"}, "atoms_within_3.5_Å_xyz": "F 0.00 0.00 0.00; Ga 0.13 1.40 -1.44; In 1.41 -0.17 1.62; Ga -1.43 -1.23 -1.24; O -0.50 -0.17 -2.45; O 1.40 1.92 1.64; O -2.83 -0.53 -0.33; O -0.59 2.78 -0.55; O -1.03 -2.79 -0.39; O 1.62 -1.99 -1.56; O -0.05 -0.42 3.09; O 1.85 -2.38 1.26; Ga 1.29 -0.84 -2.90; O 3.35 -0.10 0.63", "its_own_atoms'_wavenumbers_cm⁻¹": [404, 243, 190], "trapped_electrons'_Kohn–Sham_level_from_the_conduction_edge_eV": {"r²SCAN": 0.16, "HSE06": -0.23, "DD-PBE0": -0.89, "HISS": -0.58, "HSE06, relaxed": -0.41}, "formation_energy_eV": {"r²SCAN": 2.62, "HSE06": 2.58, "DD-PBE0": 2.28, "HISS": 2.39, "HSE06, relaxed": 2.49}, "of_which_the_images'_correction_in_r²SCAN_eV": 0.08, "to_add_for_a_free_energy_eV": {"against": "1 bar of F₂ and 0.2 bar of O₂", "100 °C": -0.07}}], "between_the_charges'_forms_in_r²SCAN_Å": {"+1 and −1": 0.8}, "levels_from_the_conduction_edge_eV": {"(+1/−1)": {"r²SCAN": 1.84, "HSE06": 1.71, "DD-PBE0": 1.39, "HISS": 1.39, "HSE06, relaxed": 1.63}}, "stablest_of_these_charges_at_the_conduction_edge,_before_any_hop": {"r²SCAN": "+1", "HSE06": "+1", "DD-PBE0": "+1", "HISS": "+1", "HSE06, relaxed": "+1"}, "those_methods_agree_on_it": true, "formation_energy_of_this_site's_bare_vacancy,_before_any_settling_elsewhere,_by_charge_eV": {"+2": {"r²SCAN": 2.78, "HSE06": 2.94, "DD-PBE0": 3.61, "HISS": 4.02, "HSE06, relaxed": 3.04}, "0": {"r²SCAN": 3.86, "HSE06": 3.66, "DD-PBE0": 3.69, "HISS": 4.1, "HSE06, relaxed": 3.63}}, "energy_of_filling_it_from_½F₂,_with_electrons_at_the_conduction_edge_eV": {"from charge 0 to +1": {"r²SCAN": -4.92, "HSE06": -4.49, "DD-PBE0": -4.19, "HISS": -4.5, "HSE06, relaxed": -4.39}, "from charge +2 to +1": {"r²SCAN": -3.83, "HSE06": -3.77, "DD-PBE0": -4.12, "HISS": -4.42, "HSE06, relaxed": -3.81}}, "if_it_parts_into_that_vacancy_and_a_distant_ion": {"added_ions_compared_in_this_cell": 2, "formation_energy_of_the_lowest_at_−1_eV": {"r²SCAN": -2.84, "HSE06": -2.71, "DD-PBE0": -3.07, "HISS": -3.38, "HSE06, relaxed": -2.74}, "its_sum_with_the_neutral_vacancy's_eV": {"r²SCAN": 1.02, "HSE06": 0.94, "DD-PBE0": 0.62, "HISS": 0.71, "HSE06, relaxed": 0.89}, "that_sum_over_the_searched_form_at_−1_eV": {"r²SCAN": -1.6, "HSE06": -1.64, "DD-PBE0": -1.66, "HISS": -1.68, "HSE06, relaxed": -1.6}, "level_(+1/−1)_with_that_sum,_from_the_conduction_edge_eV": {"r²SCAN": 1.04, "HSE06": 0.89, "DD-PBE0": 0.56, "HISS": 0.56, "HSE06, relaxed": 0.83}}, "notes": ["At charge −1, in r²SCAN and HSE06, the highest filled level lies over the conduction edge or within 0.3 eV of it, so in a larger cell the band may take its electrons.", "At charge −1, the film doesn't go back once the defect is undone, but in r²SCAN stays 0.06 eV over where it began.", "In r²SCAN, HSE06, DD-PBE0, HISS and relaxed HSE06 it's a shallow donor here, unless the ion can leave its site behind, and this form at −1 is at most metastable."], "note_on_the_runs": "A run of rough relaxations has up to four, with the time of all and the steps of the longest.", "run_times": ["rough r²SCAN relaxations of a search, in our DFT code, 28 runs (174 atoms): 157 to 3,423 s each on 4 vCPUs (AMD EPYC, Intel Xeon).", "relaxations with a learned potential, and not DFT (174 atoms): 8 s on one shared H100.", "r²SCAN relaxation and single point, in our DFT code, 3 runs (174 atoms): 239 to 302 s each on 8 vCPUs (AMD EPYC, Intel Xeon).", "single points in HSE06, DD-PBE0, HISS, with the search for lower states, in our DFT code, 2 runs (174 atoms): 58 to 104 s each on one H100.", "HSE06 relaxation and single point, in our DFT code, 2 runs (174 atoms): 36 to 40 s each on one H100.", "r²SCAN force constants by finite differences, in our DFT code, 3 runs (174 atoms): 220 to 479 s each on 8 vCPUs (AMD EPYC, Intel Xeon).", "the molecule F₂ in each method, with its modes, in our DFT code (2 atoms): 210 s on 8 vCPUs (Intel Xeon).", "the molecule O₂ in each method, in our DFT code (2 atoms): 58 s on one H200.", "rough r²SCAN relaxations of a search, in our DFT code (174 atoms): 38 s on 8 vCPUs (AMD EPYC).", "r²SCAN relaxation and single point, in our DFT code (174 atoms): 14 s on one H200.", "single points in HSE06, DD-PBE0, HISS, with the search for lower states, in our DFT code (174 atoms): 53 s on one H200.", "HSE06 relaxation and single point, in our DFT code (174 atoms): 26 s on one H200.", "single points in r²SCAN, HSE06, DD-PBE0, HISS, with the search for lower states, in our DFT code (174 atoms): 149 s on one H200.", "single points in HSE06, with the search for lower states, in our DFT code (174 atoms): 40 s on one H200."]}